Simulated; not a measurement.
{"material": "amorphous SiO₂/largely crystalline HfO₂ with an oxide layer of 75% Nb and 25% Zr", "family": "dipole layers between amorphous silica and largely crystalline hafnia", "design": {"dopant": "Nb", "codopant": "Zr", "share": 25}, "added_cations_1e14_per_cm2": {"Nb": 5.44, "Zr": 1.81}, "method": "Learned potentials made this structure. NEP89 quenched the two films, and PET-MAD relaxed them, and then, with every mass set to 25 u, melted the middle of the stack at 5000 K, held it at 3200 K for 4.5 ps, cooled it to 1400 K in 9 ps and then to 100 K, and relaxed it. r²SCAN at 500 eV (PAW, Γ point, dipole correction) then relaxed it for up to 12 steps, towards 0.12 eV/Å. Atoms tagged 0 stayed where the potentials put them, and those tagged 2 moved as one body. The undoped stacks' and crystalline oxides' values were calculated beforehand in the DFT code, with the same PAW files. A threshold shift is the vacuum step of a blank, which is the same stack with a layer of HfO₂, less this stack's.", "check_against_measurements": "This method missed its check: for six elements, differences between mean shifts were 0.32 V off, where 0.25 was allowed and predicting no change gives 0.44. That supports a large change's direction, and not its size. The other quantities are unchecked. No measured shift was compared for Nb. No measured shift was compared for Zr.", "limits": "There is no silicon channel, gate metal or fixed charge, and the layer was put at the interface by hand. The potentials have no explicit long-range electrostatics. PET-MAD's energies favour large dipoles more than r²SCAN's do, so it probably exaggerates differences between layers. The slab's free faces can set its gap. The melt's height is fixed by an assumed volume for each oxide, which the added thickness mostly repeats.", "note": "This is one small glass. Its step scatters from glass to glass by 0.6 to 1.2 V, depending on the layer, so only the mean of many is a prediction. A state's shares are as the DFT code divides it among the atoms, and another division would give other shares.", "zero_of_the_shifts": "The blank only adds HfO₂ to HfO₂, which should shift nothing, yet its vacuum step lies 0.26 ± 0.05 V from that of the stack with no layer, for an unknown cause. So the zero of these shifts is unsure by about that much, and those from the blank were mostly more negative than the measured ones. This layer's mean shift is negative from the blank and positive from the stack with no layer, so the calculation doesn't show which way it moves a threshold.", "threshold_shift_of_all_cells_V": {"mean": -0.156, "standard_error": 0.06, "cells": 126, "mean_from_the_stack_with_no_layer": 0.112}, "r2SCAN": {"vacuum_step_hafnia_less_silica_eV": -1.474, "slab_gap_eV": 3.615, "highest_filled_state_shares": {"O": 0.94, "Si": 0.0, "Hf": 0.05, "Nb": 0.01, "Zr": 0.0}, "lowest_empty_state_shares": {"O": 0.33, "Si": 0.01, "Hf": 0.03, "Nb": 0.63, "Zr": 0.0}, "threshold_shift_V": 0.059, "largest_force_left_eV_per_angstrom": 0.097, "dopants": {"Nb": {"effective_coordination_number": 4.73, "oxygen_bond_angstrom": 1.916, "share_of_its_oxygens_on_Si": 0.2, "share_of_its_oxygens_on_Hf": 0.56}, "Zr": {"effective_coordination_number": 4.82, "oxygen_bond_angstrom": 2.038, "share_of_its_oxygens_on_Si": 0.3, "share_of_its_oxygens_on_Hf": 0.5}}, "Si_O_Si_bridges": 42, "oxygens_on_one_Si": 12, "O_O_bonds": 0}, "structure_from_the_learned_potentials": {"cell_angstrom": [10.5, 10.5, 30.0], "elements": "O O O O O Si Si O Si Si Si O Si Si O O O Si O Si Si O O Si Si Si O O O O O Si O O O O O O O O Si O O O Si O O O O O O O O Si O O O Si Si O Si Si Si O Si O Si O O O O O Hf O O O Hf O Hf O O O O O O O Hf O O O Hf Hf O O O O Hf O O O O O O Hf Hf O Hf O Hf O O Hf O O Hf Hf O O Hf O Hf O Hf O Hf O Hf O O Hf O Hf O O Hf O O O O O O O Hf Hf Nb O O O O O Zr Zr O Nb O O O O Nb Nb O O O O Nb O Nb O O O O", "tags": "101011000000111100101101001100010011001110100001010111001011010010110110211222221212112212212221212111111112222111222112211211122212121221211211111111111111111111111111111", "positions_angstrom": [[9.684, 7.489, 10.665], [6.463, 9.793, 5.419], [8.67, 5.951, 12.586], [7.145, 3.904, 5.799], [5.034, 4.162, 11.165], [9.294, 0.824, 9.166], [5.062, 9.721, 6.257], [4.737, 3.018, 6.343], [2.286, 0.317, 6.336], [1.471, 7.931, 7.605], [6.609, 5.971, 8.692], [3.157, 4.156, 8.073], [2.22, 5.657, 12.046], [9.738, 6.047, 11.404], [1.225, 8.146, 9.171], [6.695, 5.904, 17.239], [5.326, 6.929, 8.317], [5.747, 4.28, 6.534], [2.688, 4.428, 12.98], [3.699, 2.698, 7.532], [0.196, 8.689, 10.284], [4.738, 1.635, 11.307], [3.79, 0.089, 5.7], [5.416, 2.861, 12.118], [8.681, 3.822, 6.367], [6.807, 9.943, 8.686], [9.837, 9.997, 9.906], [3.917, 9.106, 10.867], [4.597, 8.189, 6.147], [6.177, 4.528, 8.085], [0.676, 4.201, 8.711], [3.628, 1.796, 10.127], [8.748, 3.639, 7.987], [8.982, 10.395, 5.479], [1.208, 9.11, 11.477], [6.98, 5.74, 10.238], [1.889, 9.407, 7.048], [8.011, 6.479, 7.971], [9.722, 2.205, 9.904], [7.655, 0.746, 9.153], [2.179, 4.279, 9.372], [4.516, 2.015, 8.751], [6.712, 2.332, 20.834], [9.978, 0.842, 7.696], [9.97, 1.032, 6.08], [5.452, 10.163, 7.796], [8.366, 7.775, 5.656], [2.54, 2.984, 10.268], [2.732, 6.909, 7.353], [9.822, 3.344, 13.704], [0.962, 0.732, 5.472], [5.757, 8.6, 12.702], [2.58, 0.561, 10.284], [2.622, 9.884, 11.382], [9.45, 2.54, 5.72], [2.49, 1.681, 7.21], [6.148, 5.609, 12.962], [7.912, 9.303, 5.998], [5.375, 8.508, 11.139], [6.42, 9.048, 10.012], [9.066, 6.73, 6.711], [5.836, 5.545, 11.359], [4.341, 6.862, 7.008], [4.889, 5.607, 6.103], [2.372, 0.64, 17.558], [9.337, 5.275, 6.029], [9.741, 3.705, 9.272], [4.982, 6.887, 11.097], [0.046, 7.358, 7.041], [2.435, 5.507, 10.405], [9.423, 4.768, 10.442], [7.828, 9.237, 7.631], [9.574, 9.42, 23.041], [9.331, 6.081, 20.799], [3.886, 4.303, 18.792], [0.187, 0.67, 22.762], [6.905, 7.669, 24.132], [5.754, 2.419, 24.572], [4.315, 2.418, 23.052], [2.946, 9.411, 24.514], [9.214, 9.383, 20.91], [0.502, 5.92, 24.578], [6.623, 9.581, 20.422], [5.755, 5.923, 24.572], [1.8, 3.284, 15.309], [3.077, 1.941, 18.198], [6.906, 4.17, 24.138], [2.945, 5.914, 24.526], [1.421, 2.224, 20.39], [0.187, 4.168, 22.765], [9.571, 2.42, 23.044], [2.463, 7.829, 20.461], [2.909, 0.668, 22.567], [5.434, 4.168, 22.756], [2.946, 2.41, 24.531], [4.232, 5.586, 14.949], [9.573, 5.92, 23.04], [8.938, 4.165, 18.993], [0.502, 2.417, 24.581], [6.789, 5.884, 20.677], [9.977, 6.222, 17.537], [3.923, 2.434, 20.932], [3.967, 9.459, 20.88], [7.275, 7.793, 17.224], [7.753, 7.816, 20.493], [0.644, 5.897, 12.157], [7.758, 0.725, 20.539], [5.436, 7.666, 22.746], [4.317, 5.916, 23.051], [2.912, 7.656, 22.566], [8.193, 2.423, 24.51], [2.862, 0.752, 20.41], [3.107, 9.997, 18.449], [9.823, 3.099, 16.905], [1.654, 7.665, 24.151], [1.652, 4.165, 24.157], [8.162, 4.17, 22.553], [2.968, 6.958, 12.699], [4.695, 7.073, 13.584], [8.162, 0.674, 22.552], [6.903, 0.67, 24.135], [8.629, 8.28, 18.68], [10.345, 9.544, 19.066], [8.193, 9.42, 24.502], [2.66, 4.044, 20.391], [2.439, 0.32, 15.968], [7.655, 4.015, 20.58], [2.91, 4.157, 22.573], [0.503, 9.417, 24.579], [4.319, 9.416, 23.044], [0.315, 8.81, 17.151], [1.654, 0.666, 24.153], [3.934, 8.447, 14.91], [0.19, 7.67, 22.757], [10.346, 2.448, 19.065], [5.754, 9.42, 24.565], [8.194, 5.923, 24.504], [1.022, 4.209, 18.949], [8.164, 7.667, 22.55], [9.302, 2.494, 20.883], [4.092, 5.729, 20.97], [5.432, 0.67, 22.75], [5.192, 5.861, 19.33], [5.059, 9.348, 18.919], [0.059, 5.83, 19.351], [2.794, 10.341, 12.961], [6.283, 4.032, 18.943], [0.842, 0.76, 18.122], [8.284, 4.595, 15.335], [3.799, 7.495, 19.021], [7.779, 4.138, 17.231], [8.033, 4.307, 13.403], [0.722, 7.636, 19.335], [5.028, 2.668, 18.047], [1.016, 8.417, 14.646], [4.321, 3.145, 16.3], [1.405, 9.718, 20.448], [6.25, 7.621, 19.082], [2.494, 9.496, 14.615], [10.337, 7.455, 16.007], [6.665, 2.541, 17.022], [7.008, 2.928, 12.347], [5.893, 9.138, 17.099], [5.361, 0.948, 18.826], [0.04, 3.902, 15.323], [8.587, 7.827, 15.643], [3.584, 3.882, 14.703], [0.437, 5.732, 15.207], [4.767, 2.877, 13.61], [9.041, 0.753, 18.984], [1.604, 5.866, 20.651]]}, "structure_after_r2SCAN": {"cell_angstrom": [10.5, 10.5, 30.0], "elements": "O O O O O Si Si O Si Si Si O Si Si O O O Si O Si Si O O Si Si Si O O O O O Si O O O O O O O O Si O O O Si O O O O O O O O Si O O O Si Si O Si Si Si O Si O Si O O O O O Hf O O O Hf O Hf O O O O O O O Hf O O O Hf Hf O O O O Hf O O O O O O Hf Hf O Hf O Hf O O Hf O O Hf Hf O O Hf O Hf O Hf O Hf O Hf O O Hf O Hf O O Hf O O O O O O O Hf Hf Nb O O O O O Zr Zr O Nb O O O O Nb Nb O O O O Nb O Nb O O O O", "tags": "101011000000111100101101001100010011001110100001010111001011010010110110211222221212112212212221212111111112222111222112211211122212121221211211111111111111111111111111111", "positions_angstrom": [[9.638, 7.535, 10.617], [6.463, 9.793, 5.419], [8.572, 6.03, 12.517], [7.145, 3.904, 5.799], [4.965, 4.247, 11.242], [9.286, 0.848, 9.161], [5.062, 9.721, 6.257], [4.737, 3.018, 6.343], [2.286, 0.317, 6.336], [1.471, 7.931, 7.605], [6.609, 5.971, 8.692], [3.157, 4.156, 8.073], [2.15, 5.747, 12.018], [9.674, 6.098, 11.365], [1.215, 8.164, 9.168], [6.585, 6.385, 17.16], [5.326, 6.929, 8.317], [5.747, 4.28, 6.534], [2.57, 4.529, 12.987], [3.699, 2.698, 7.532], [0.181, 8.718, 10.273], [4.722, 1.704, 11.34], [3.79, 0.089, 5.7], [5.315, 2.944, 12.203], [8.681, 3.822, 6.367], [6.807, 9.943, 8.686], [9.83, 10.028, 9.901], [3.878, 9.19, 10.856], [4.597, 8.189, 6.147], [6.177, 4.528, 8.085], [0.676, 4.201, 8.711], [3.629, 1.835, 10.141], [8.748, 3.639, 7.987], [8.982, 10.395, 5.479], [1.185, 9.144, 11.472], [6.923, 5.753, 10.254], [1.889, 9.407, 7.048], [8.011, 6.479, 7.971], [9.713, 2.225, 9.908], [7.648, 0.763, 9.129], [2.176, 4.306, 9.368], [4.516, 2.015, 8.751], [6.485, 2.795, 20.838], [9.978, 0.842, 7.696], [9.97, 1.032, 6.08], [5.452, 10.163, 7.796], [8.366, 7.775, 5.656], [2.571, 3.046, 10.29], [2.732, 6.909, 7.353], [9.739, 3.601, 13.81], [0.962, 0.732, 5.472], [5.685, 8.691, 12.697], [2.542, 0.634, 10.301], [2.58, 9.951, 11.393], [9.45, 2.54, 5.72], [2.49, 1.681, 7.21], [6.054, 5.749, 12.992], [7.912, 9.303, 5.998], [5.328, 8.577, 11.133], [6.404, 9.089, 10.022], [9.066, 6.73, 6.711], [5.767, 5.636, 11.381], [4.341, 6.862, 7.008], [4.889, 5.607, 6.103], [2.206, 1.057, 17.6], [9.337, 5.275, 6.029], [9.736, 3.722, 9.269], [4.934, 6.971, 11.055], [0.046, 7.358, 7.041], [2.385, 5.556, 10.387], [9.395, 4.81, 10.406], [7.828, 9.237, 7.631], [9.31, 9.884, 23.115], [9.088, 6.531, 20.873], [3.689, 4.728, 18.888], [-0.077, 1.134, 22.836], [6.642, 8.134, 24.206], [5.49, 2.884, 24.645], [4.051, 2.882, 23.126], [2.682, 9.875, 24.588], [8.986, 9.835, 20.978], [0.238, 6.384, 24.651], [6.413, 10.029, 20.469], [5.491, 6.387, 24.645], [1.65, 3.603, 15.417], [2.878, 2.374, 18.254], [6.642, 4.634, 24.211], [2.681, 6.379, 24.599], [1.197, 2.65, 20.44], [-0.076, 4.632, 22.839], [9.308, 2.884, 23.118], [2.263, 8.263, 20.533], [2.645, 1.132, 22.64], [5.171, 4.632, 22.829], [2.682, 2.874, 24.604], [4.069, 5.745, 14.954], [9.309, 6.384, 23.114], [8.751, 4.647, 19.072], [0.239, 2.881, 24.655], [6.537, 6.348, 20.784], [9.828, 6.638, 17.609], [3.684, 2.884, 21.01], [3.744, 9.898, 20.955], [7.112, 8.273, 17.259], [7.536, 8.268, 20.55], [0.574, 5.986, 12.135], [7.552, 1.186, 20.601], [5.172, 8.13, 22.82], [4.053, 6.38, 23.125], [2.648, 8.12, 22.64], [7.929, 2.888, 24.583], [2.642, 1.188, 20.472], [2.919, 10.432, 18.535], [9.674, 3.529, 17.021], [1.39, 8.129, 24.225], [1.389, 4.629, 24.231], [7.898, 4.634, 22.626], [2.925, 7.038, 12.655], [4.592, 7.216, 13.611], [7.898, 1.138, 22.626], [6.639, 1.135, 24.209], [8.452, 8.704, 18.746], [10.157, 9.976, 19.12], [7.93, 9.885, 24.576], [2.427, 4.476, 20.463], [2.378, 0.653, 16.028], [7.432, 4.485, 20.637], [2.646, 4.622, 22.647], [0.24, 9.882, 24.652], [4.055, 9.88, 23.117], [0.178, 9.211, 17.221], [1.391, 1.13, 24.227], [3.875, 8.629, 14.942], [-0.074, 8.135, 22.831], [10.141, 2.88, 19.115], [5.491, 9.884, 24.639], [7.93, 6.388, 24.578], [0.821, 4.652, 19.041], [7.9, 8.132, 22.624], [9.059, 2.95, 20.942], [3.829, 6.225, 21.04], [5.169, 1.134, 22.824], [4.962, 6.321, 19.431], [4.869, 9.782, 18.973], [-0.156, 6.265, 19.447], [2.746, 10.448, 12.964], [6.099, 4.566, 18.967], [0.664, 1.179, 18.147], [8.153, 4.92, 15.358], [3.595, 7.944, 19.078], [7.616, 4.612, 17.283], [7.926, 4.459, 13.46], [0.531, 8.07, 19.42], [4.846, 3.1, 18.134], [1.008, 8.74, 14.764], [4.196, 3.402, 16.359], [1.19, 10.16, 20.512], [6.067, 8.04, 19.102], [2.493, 9.774, 14.698], [10.207, 7.845, 16.095], [6.539, 2.989, 17.159], [6.895, 3.012, 12.501], [5.732, 9.627, 17.172], [5.158, 1.388, 18.904], [-0.098, 4.267, 15.412], [8.48, 8.278, 15.709], [3.433, 4.045, 14.718], [0.28, 6.091, 15.279], [4.583, 2.955, 13.659], [8.86, 1.184, 19.055], [1.365, 6.302, 20.745]]}, "run_times": ["melt and quench of 2 cells with the learned potential PET-MAD, 64 runs (171 atoms): 4,089 to 6,558 s each on 4 vCPUs (AMD EPYC).", "r²SCAN relaxation, 128 runs (171 atoms): 105 to 1,025 s each on 16 vCPUs (AMD EPYC, Intel Xeon).", "HSE06 single point, 4 runs (171 atoms): 503 to 756 s each on 16 vCPUs (AMD EPYC)."]}